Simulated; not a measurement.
{"formula": "AgCu2NbSe4", "space_group": "P-42m", "property": "point defect", "of": {"defect": "Cu on Ag's site"}, "method": {"name": "r²SCAN+rVV10 supercell at one k-point, searched from several starting structures in PBEsol, corrected for its size, and set against HSE06's band edges", "program": "VASP 6.6.1, with our DFT code for the band edges and the permittivity, and pydefect 0.10.1 for the correction"}, "notes": ["Charges from +2 to −2 were calculated, in a supercell of 48 atoms whose images lie 10.0 Å apart. There, at one mean-value k-point, away from Γ, VASP relaxed 15 defect structures with PBEsol, and then, with r²SCAN+rVV10, the best at each charge that the defect held. A relaxation stops, often at its first step in the second functional, once it is predicted to gain under 4 meV more in the first or 8 meV in the second, and that gain is counted. One that runs out of steps may have up to 50 meV left. The size correction (after Kumagai and Oba) uses a static permittivity of 6.4 to 7.2 by axis.", "Where Cu has a partly filled d or f shell, its levels are less sure, since r²SCAN misplaces such a shell.", "An electron that might trap itself beside it wasn't sought. Only the nearest neighbours are listed, so longer bonds may be left out.", "The remaining notes are on the crystal's structure and ground state.", "r²SCAN+rVV10 puts Cu's and Ag's filled d levels too high, so such a compound's gap is typically 0.6 to 1.1 eV too narrow, and can close."], "values": {"host_band_gap_eV": 2.02, "stable_charges": [0], "transition_levels": [], "formation_energy_with_fermi_level_at_valence_band_top_eV": {"0": 0.12}, "formation_energy_with_fermi_level_in_mid_gap_eV": 0.12, "growth_for_these_energies": {"favours_the_defect": "most", "chemical_potentials_from_elements_at_0_K_eV": {"Cu": -0.36, "Ag": -0.06}, "in_equilibrium_with": ["solid Cu₃NbSe₄ from the Materials Project"]}, "opposite_growth": {"chemical_potentials_from_elements_at_0_K_eV": {"Cu": -0.42, "Ag": -0.1}, "in_equilibrium_with": ["solid Ag₂Se from the Materials Project", "solid NbSe₂ from the Materials Project", "solid NbSe₃ from the Materials Project"], "adds_to_formation_energy_eV": 0.02}}, "structure": {"cell": {"a": 5.649, "c": 6.034}, "sites": [["Ag", "1a", 0, 0, 0], ["Cu", "2f", 0.5, 0, 0.5], ["Nb", "1c", 0, 0, 0.5], ["Se", "4n", 0.2566, 0.2566, 0.274]], "relaxed_in": "r²SCAN+rVV10", "starting_structure": "a calculated one, made by putting other elements into a structure from the Materials Project or the Crystallography Open Database and relaxing it with the learned potential PET-OMat"}, "ground_state": {"method": "r²SCAN+rVV10", "program": "our DFT code", "energy_above_hull_meV_per_atom": 0, "magnetic_order": "none"}, "notes_on_the_results": {"notes": ["Aligned by the mean electrostatic potential, HSE06's valence-band top lies 0.42 eV below r²SCAN+rVV10's, and its conduction-band bottom 0.21 eV above r²SCAN+rVV10's, whose gap is 1.40 eV with the supercell's settings. Unless it is said below, a deep level stays put while those edges move, so its depth changes by that edge's shift.", "The defect is neutral at every Fermi level, with no level in the gap.", "At a charge of 0, it has 4 Se at 2.47 Å and 2 Nb at 2.93 Å, where Ag had 4 Se at 2.63 Å and 2 Nb at 3.02 Å."], "on_the_method": {"known_error": "This sort of defect wasn't checked systematically, but donors' levels deeper than 0.1 eV were 0.4 eV from measured ones on average, and anion vacancies' 0.6 eV; formation energies were 0.5 eV off for Schottky and Frenkel pairs, nearly all in halides, and a like calculation of neutral oxygen vacancies was 0.8 eV off."}}, "run_times": {"this_property": ["Our DFT code, r²SCAN single point, 2 runs (8 atoms): 7 s (48 k-points) and 19 s (192 k-points) on 4 vCPUs (AMD EPYC).", "Our DFT code, r²SCAN single point with band energies, 2 runs (8 atoms, 48 k-points): 14 s (bands at 20 k-points) and 38 s (bands at 41 k-points) on 4 vCPUs.", "Our DFT code, HSE06 single point with band energies (8 atoms, 5×5×5 k-mesh, bands at 7 k-points): 2.3 min on 16 vCPUs (Intel Xeon).", "Our DFT code, r²SCAN single point with band energies (8 atoms, 5×5×5 k-mesh, bands at 4 k-points): 8 s on 4 vCPUs (AMD EPYC).", "Our DFT code, r²SCAN DFPT Γ-point phonons, permittivity and Born charges with their ground state (8 atoms, 5×5×5 k-mesh, further k-points of its own for the field's response): 36 s on 16 vCPUs (Intel Xeon).", "pydefect, finite-size charge corrections, 13 runs: 2 to 4 s each on 4 vCPUs (AMD EPYC), summing to 30 s.", "Its runs, timed or not, include those on the perfect crystal, and any on an element, but not those behind its hull of competing phases."]}}